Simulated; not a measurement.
{"material": "amorphous Al₅₇Si₂₆B₁₀Y₇ oxide", "family": "silicate glasses and oxynitrides", "design": {"base": "Al", "second": "Si", "second_percent": 26, "third": "Y", "third_percent": 7, "fourth": "B", "fourth_percent": 10, "nitrogen": 0}, "nominal_atomic_percent": {"Al": 21.67, "B": 3.8, "O": 61.98, "Si": 9.89, "Y": 2.66}, "method": "One cell of this glass, which learned potentials quenched from the melt and DFT then relaxed. One cell's values scatter about the glass's. Springs kept the hot anions from pairing. So fast a quench leaves more disorder than a real glass has, and the composition may really crystallise or unmix. VASP then calculated the cells in r²SCAN+rVV10 at one k-point, without spin. A cell counts as relaxed if no force is over 0.15 eV/Å. A learned potential proposes how the ions follow a strain or a field, and directions in which it slides are pinned. That can leave one cell's modulus a fifth too high. The moduli are Voigt's averages, an upper bound. Neighbours are counted within 1.32 times the cation's usual distance to its three nearest anions, and their means are over the cations. The mean bond length averages each kind of bond's median. The formation energy is from the elements' crystals and molecules, whose runs had their own cutoff and k-meshes, with no correction. The electrons' responses are plain r²SCAN's. The spectrum is of independent electrons on a finer mesh, with the empty bands raised by HSE06's shift. Tauc's line is fitted where α is 30,000 to 200,000 per cm, and no gap is given where it ends well below the cells' lowest transitions. The index is at 633 nm, from ε∞ in a finite field, with that spectrum's dispersion.", "check_against_measurements": {"summary": "Against measurements on dense films and bulk glasses of oxides and oxynitrides, this method's mean error, and its root-mean-square error in a change, were: density 1% low and 5% (45 cases); Young's modulus 18% low and 21% (29 cases); index 1% high and 3% (34 cases); dielectric constant κ 3% low and 37% (76 cases); Tauc gap 13% low and 23% (31 cases, and 1 with no value). Over amorphous materials of all sorts, they were 1% high and 2% for 50 bond lengths, and 1% high and 13% for 53 coordination numbers. No formation energy or thermal conductivity was compared.", "properties": {"density": {"bar": "met", "least_change_taken_as_resolved": "12%"}, "Young's modulus": {"bar": "missed, with an error in a change of 21% (23% among films), against a bar of 11% and 64% for predicting no change", "least_change_taken_as_resolved": "26%"}, "refractive index": {"bar": "missed, with an error in a change of 4.1% among films, against a bar of 3.5% and 19% for predicting no change", "least_change_taken_as_resolved": "7%"}, "dielectric constant κ": {"bar": "missed, with an error in a change of 37% (45% among films), against a bar of 15% and 90% for predicting no change", "least_change_taken_as_resolved": "57%"}, "Tauc gap": {"bar": "missed, with an error in a change of 23%, against a bar of 9% and 39% for predicting no change", "least_change_taken_as_resolved": "26%"}, "mean bond length": {"bar": "missed, with an error in a change of 2.7% among films, against a bar of 2% and 22% for predicting no change", "least_change_taken_as_resolved": "4%"}, "mean coordination number": {"bar": "missed, with an error in a change of 13% (15% among films), against a bar of 10% and 69% for predicting no change", "least_change_taken_as_resolved": "17%"}}}, "atoms_in_the_cell": {"Al": 22, "B": 3, "O": 62, "Si": 10, "Y": 3}, "density_g_per_cm3": 3.093, "youngs_modulus_gpa": 110.983, "mean_coordination": 4.474, "mean_bond_length_angstrom": 1.812, "formation_energy_ev_per_atom": -3.147, "static_dielectric_constant": 7.419, "refractive_index": 1.645, "tauc_gap_ev": 6.308, "bulk_modulus_gpa": 82.508, "shear_modulus_gpa": 43.495, "electronic_dielectric_constant": 2.669, "hse06_gap_between_levels_at_gamma_ev": 5.616, "failures": [], "structure_from_the_learned_potential": {"cubic_cell_side_angstrom": 10.524, "positions_angstrom": {"Al": [[5.058, 2.193, 4.812], [3.018, 4.751, 5.912], [5.373, 5.598, 0.209], [3.764, 7.914, 0.014], [1.33, 9.433, 2.612], [9.45, 4.103, 1.613], [9.978, 9.538, 7.232], [0.447, 4.768, 4.523], [8.275, 0.627, 5.337], [4.691, 1.75, 1.898], [10.417, 1.099, 0.378], [2.298, 2.848, 3.418], [8.447, 5.772, 10.184], [0.458, 1.818, 5.86], [4.731, 9.186, 2.66], [10.348, 1.81, 2.963], [6.846, 8.052, 1.222], [2.585, 5.469, 9.104], [4.993, 4.011, 7.627], [5.869, 5.262, 5.048], [1.767, 0.761, 8.44], [5.818, 10.034, 5.358]], "B": [[0.332, 4.308, 6.895], [4.972, 8.353, 7.842], [4.289, 0.207, 7.081]], "O": [[5.804, 5.054, 9.061], [10.388, 3.84, 3.131], [9.588, 2.308, 1.414], [6.95, 6.479, 0.369], [4.214, 6.062, 5.224], [4.931, 7.928, 1.342], [9.985, 1.803, 9.27], [3.038, 9.547, 2.749], [8.198, 6.106, 8.5], [5.509, 2.431, 8.228], [2.211, 4.322, 4.341], [8.864, 4.041, 10.259], [2.206, 3.944, 9.877], [1.676, 1.304, 10.149], [1.116, 1.764, 4.224], [9.812, 5.884, 0.878], [4.014, 2.127, 0.306], [8.876, 1.206, 3.796], [4.395, 3.493, 5.921], [6.944, 6.402, 4.405], [5.379, 9.811, 7.233], [10.294, 3.533, 5.852], [6.05, 3.756, 4.057], [6.656, 8.982, 2.766], [1.255, 5.179, 6.401], [3.755, 6.182, 10.276], [10.273, 8.113, 6.316], [8.687, 7.986, 1.809], [2.321, 8.88, 10.395], [4.653, 8.645, 9.205], [4.764, 8.697, 4.624], [8.657, 9.427, 8.312], [9.808, 0.527, 6.265], [5.154, 0.115, 1.515], [8.115, 3.108, 7.988], [0.906, 7.834, 1.928], [7.084, 1.436, 6.37], [0.906, 9.643, 8.359], [6.083, 0.818, 4.108], [9.008, 0.005, 0.333], [6.09, 7.48, 7.678], [1.919, 2.832, 1.728], [3.843, 8.005, 7.031], [7.89, 4.529, 2.234], [10.475, 4.227, 8.182], [3.477, 4.925, 7.68], [6.912, 9.319, 10.463], [0.501, 0.37, 1.963], [5.274, 4.652, 1.644], [7.563, 9.541, 5.334], [6.328, 4.995, 6.753], [1.598, 6.888, 8.823], [3.925, 2.217, 3.398], [10.41, 6.46, 4.372], [7.168, 0.852, 9.108], [3.494, 0.388, 8.168], [1.541, 1.828, 7.148], [2.225, 7.644, 5.082], [10.246, 8.105, 10.162], [0.28, 9.089, 4.053], [6.366, 2.375, 1.865], [4.336, 0.764, 5.857]], "Si": [[8.093, 10.063, 9.628], [6.687, 6.034, 8.0], [10.105, 7.488, 1.163], [2.46, 2.653, 0.233], [9.411, 3.246, 8.943], [3.789, 7.654, 5.463], [7.013, 1.959, 7.882], [1.171, 8.309, 9.416], [6.461, 3.914, 2.453], [0.622, 7.814, 4.985]], "Y": [[5.066, 0.232, 9.791], [7.488, 0.489, 2.214], [8.302, 7.846, 4.106]]}}, "structure_relaxed_by_dft": {"cubic_cell_side_angstrom": 10.515, "positions_angstrom": {"Al": [[5.062, 2.19, 4.807], [3.019, 4.746, 5.908], [5.365, 5.593, 0.213], [3.754, 7.908, 0.015], [1.331, 9.437, 2.614], [9.447, 4.101, 1.614], [9.965, 9.535, 7.218], [0.449, 4.763, 4.518], [8.264, 0.633, 5.325], [4.694, 1.745, 1.897], [10.408, 1.094, 0.379], [2.306, 2.841, 3.421], [8.439, 5.764, 10.183], [0.454, 1.82, 5.854], [4.725, 9.176, 2.661], [10.344, 1.815, 2.956], [6.835, 8.044, 1.22], [2.578, 5.466, 9.099], [4.985, 4.0, 7.622], [5.863, 5.251, 5.043], [1.766, 0.767, 8.433], [5.816, 10.025, 5.35]], "B": [[0.334, 4.31, 6.894], [4.969, 8.349, 7.837], [4.284, 0.211, 7.071]], "O": [[5.794, 5.039, 9.06], [10.374, 3.834, 3.135], [9.586, 2.311, 1.406], [6.942, 6.471, 0.371], [4.211, 6.051, 5.22], [4.924, 7.921, 1.34], [9.973, 1.796, 9.261], [3.036, 9.552, 2.757], [8.198, 6.094, 8.498], [5.498, 2.423, 8.228], [2.214, 4.314, 4.339], [8.859, 4.039, 10.257], [2.194, 3.947, 9.88], [1.671, 1.304, 10.143], [1.121, 1.762, 4.222], [9.807, 5.881, 0.887], [4.01, 2.13, 0.31], [8.872, 1.208, 3.79], [4.397, 3.489, 5.914], [6.923, 6.401, 4.394], [5.373, 9.798, 7.222], [10.288, 3.531, 5.847], [6.058, 3.745, 4.06], [6.647, 8.973, 2.764], [1.255, 5.182, 6.391], [3.751, 6.177, 10.267], [10.278, 8.105, 6.318], [8.675, 7.987, 1.803], [2.314, 8.878, 10.387], [4.645, 8.638, 9.2], [4.76, 8.69, 4.616], [8.645, 9.413, 8.293], [9.798, 0.528, 6.256], [5.154, 0.111, 1.513], [8.104, 3.113, 7.984], [0.909, 7.837, 1.933], [7.078, 1.431, 6.367], [0.899, 9.646, 8.35], [6.089, 0.816, 4.103], [9.007, 10.512, 0.329], [6.086, 7.469, 7.676], [1.913, 2.827, 1.737], [3.837, 7.994, 7.022], [7.886, 4.531, 2.227], [10.467, 4.226, 8.182], [3.468, 4.908, 7.68], [6.905, 9.303, 10.449], [0.504, 0.371, 1.96], [5.266, 4.652, 1.654], [7.562, 9.533, 5.331], [6.321, 4.987, 6.749], [1.593, 6.883, 8.808], [3.931, 2.213, 3.394], [10.402, 6.452, 4.365], [7.165, 0.848, 9.101], [3.488, 0.391, 8.161], [1.539, 1.84, 7.142], [2.224, 7.628, 5.06], [10.235, 8.098, 10.151], [0.281, 9.093, 4.052], [6.368, 2.37, 1.858], [4.339, 0.766, 5.846]], "Si": [[8.087, 10.048, 9.616], [6.683, 6.022, 7.998], [10.099, 7.487, 1.164], [2.454, 2.652, 0.239], [9.401, 3.243, 8.939], [3.785, 7.643, 5.452], [7.006, 1.957, 7.88], [1.167, 8.308, 9.399], [6.46, 3.909, 2.452], [0.622, 7.808, 4.978]], "Y": [[5.062, 0.236, 9.785], [7.49, 0.479, 2.205], [8.291, 7.84, 4.101]]}}, "run_times": ["melt and quench on the learned potential PET-MAD-S 1.6 (with VASP's single points, to correct its pressure), 6 runs (97 to 100 atoms): 3,266 to 5,805 s each on 4 vCPUs (AMD EPYC, Intel Xeon).", "r²SCAN+rVV10 relaxation in VASP, 6 runs (97 to 100 atoms): 222 to 500 s each on 16 vCPUs (AMD EPYC, Intel Xeon).", "r²SCAN response to a field in VASP, 4 runs (97 to 100 atoms): 670 to 1,412 s each on 16 vCPUs (AMD EPYC, Intel Xeon).", "r²SCAN+rVV10 force constants in VASP, 4 runs (97 to 100 atoms): 441 to 550 s each on 16 vCPUs (AMD EPYC, Intel Xeon).", "r²SCAN+rVV10 elastic constants in VASP, 6 runs (97 to 100 atoms): 521 to 1,017 s each on 16 vCPUs (AMD EPYC, Intel Xeon).", "HSE06 levels in VASP, 4 runs (97 to 100 atoms): 189 to 1,157 s each on 16 vCPUs (AMD EPYC, Intel Xeon).", "r²SCAN optical spectrum in VASP, 4 runs (97 to 100 atoms): 539 to 848 s each on 16 vCPUs (AMD EPYC, Intel Xeon)."]}